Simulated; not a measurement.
{"series": "The cleavage of fcc Pt", "what_changes": "the plane", "about": "These values are gathered from the members' own records, and the series may have further members that aren't given here. A pair of members is compared in the methods that have both. The methods disagree on it if two put it in opposite orders, each by more than any stated margin, and it's otherwise too close to tell if one is within that margin. Signs are counted likewise. A percentage is null where the mean size is within the margin. Agreement between methods doesn't show that they're right.", "quantities": [{"quantity": "the lowest relaxed work of separation, in J/m²", "methods_and_checks": ["The work of separation is the energy to part the crystal at a cut, per unit area, and so is the sum of the two new faces' energies. The rigid one moves the two sides apart with no atom relaxed, and the traction is its slope with the opening. r²SCAN relaxed a member in VASP 6.6.1 (a patched build), and any other functional is a single point on its structures, strained to its own lattice but for HSE06 and r²SCAN+rVV10. The main method missed its check against published measurements, most of them taken from abstracts or at second hand: Griffith's toughness was off by 64% (1.3 MPa√m) at the median of 12 measured planes of metallic crystals, and too low in 9, as plastic flow adds to the real one, and the order was right in 60% of the pairs whose measurements differ by over 30%. The plane of lowest toughness was one that is seen to cleave most readily in 36 of 47 crystals."], "members": [{"member": "(1 1 1)", "note": "r²SCAN gives the unstrained Pt moments of up to 0.41 μB, which lower it by 3 meV an atom. It isn't a ferromagnet, so that was taken as the functional's error, and its own atoms were given no moments.", "r2SCAN": 3.36, "PBEsol": 3.68, "RPBE": 2.55, "r2SCAN+rVV10": 4.17}, {"member": "(1 0 0)", "note": "r²SCAN gives the unstrained Pt moments of up to 0.41 μB, which lower it by 3 meV an atom. It isn't a ferromagnet, so that was taken as the functional's error, and its own atoms were given no moments.", "r2SCAN": 4.16, "PBEsol": 4.52, "RPBE": 3.25, "r2SCAN+rVV10": 4.95}, {"member": "(1 1 0)", "note": "r²SCAN gives the unstrained Pt moments of up to 0.41 μB, which lower it by 3 meV an atom. It isn't a ferromagnet, so that was taken as the functional's error, and its own atoms were given no moments.", "r2SCAN": 3.8, "PBEsol": 4.24, "RPBE": 2.92, "r2SCAN+rVV10": 4.66}, {"member": "(3 1 1)", "note": "r²SCAN gives the unstrained Pt moments of up to 0.41 μB, which lower it by 3 meV an atom. It isn't a ferromagnet, so that was taken as the functional's error, and its own atoms were given no moments.", "r2SCAN": 3.9, "PBEsol": 4.33, "RPBE": 3.02, "r2SCAN+rVV10": 4.74}], "agreement": {"margin": 0.03, "all methods": {"on_each_member's_sign": {"agree": 4, "disagree": 0}, "on_each_pair's_order": {"agree": 6, "disagree": 0}}, "PBEsol against r2SCAN": {"on_each_member's_sign": {"agree": 4, "disagree": 0}, "on_each_pair's_order": {"agree": 6, "disagree": 0}, "mean_difference": 0.388, "mean_absolute_difference_as_percent_of_the_mean_size": 10.2, "mean_absolute_difference_in_changes_between_members_as_percent_of_their_mean_size": 17.2}, "RPBE against r2SCAN": {"on_each_member's_sign": {"agree": 4, "disagree": 0}, "on_each_pair's_order": {"agree": 6, "disagree": 0}, "mean_difference": -0.87, "mean_absolute_difference_as_percent_of_the_mean_size": 22.9, "mean_absolute_difference_in_changes_between_members_as_percent_of_their_mean_size": 12.0}, "r2SCAN+rVV10 against r2SCAN": {"on_each_member's_sign": {"agree": 4, "disagree": 0}, "on_each_pair's_order": {"agree": 6, "disagree": 0}, "mean_difference": 0.825, "mean_absolute_difference_as_percent_of_the_mean_size": 21.7, "mean_absolute_difference_in_changes_between_members_as_percent_of_their_mean_size": 9.6}}}, {"quantity": "the rigid work of separation, in J/m²", "methods_and_checks": ["The work of separation is the energy to part the crystal at a cut, per unit area, and so is the sum of the two new faces' energies. The rigid one moves the two sides apart with no atom relaxed, and the traction is its slope with the opening. r²SCAN relaxed a member in VASP 6.6.1 (a patched build), and any other functional is a single point on its structures, strained to its own lattice but for HSE06 and r²SCAN+rVV10. The main method missed its check against published measurements, most of them taken from abstracts or at second hand: Griffith's toughness was off by 64% (1.3 MPa√m) at the median of 12 measured planes of metallic crystals, and too low in 9, as plastic flow adds to the real one, and the order was right in 60% of the pairs whose measurements differ by over 30%. The plane of lowest toughness was one that is seen to cleave most readily in 36 of 47 crystals."], "members": [{"member": "(1 1 1)", "note": "r²SCAN gives the unstrained Pt moments of up to 0.41 μB, which lower it by 3 meV an atom. It isn't a ferromagnet, so that was taken as the functional's error, and its own atoms were given no moments.", "r2SCAN": 3.37, "PBEsol": 3.68, "RPBE": 2.56, "r2SCAN+rVV10": 4.18}, {"member": "(1 0 0)", "note": "r²SCAN gives the unstrained Pt moments of up to 0.41 μB, which lower it by 3 meV an atom. It isn't a ferromagnet, so that was taken as the functional's error, and its own atoms were given no moments.", "r2SCAN": 4.21, "PBEsol": 4.57, "RPBE": 3.29, "r2SCAN+rVV10": 5.02}, {"member": "(1 1 0)", "note": "r²SCAN gives the unstrained Pt moments of up to 0.41 μB, which lower it by 3 meV an atom. It isn't a ferromagnet, so that was taken as the functional's error, and its own atoms were given no moments.", "r2SCAN": 4.51, "PBEsol": 4.92, "RPBE": 3.52, "r2SCAN+rVV10": 5.35}, {"member": "(3 1 1)", "note": "r²SCAN gives the unstrained Pt moments of up to 0.41 μB, which lower it by 3 meV an atom. It isn't a ferromagnet, so that was taken as the functional's error, and its own atoms were given no moments.", "r2SCAN": 4.36, "PBEsol": 4.76, "RPBE": 3.39, "r2SCAN+rVV10": 5.2}], "agreement": {"margin": 0.03, "all methods": {"on_each_member's_sign": {"agree": 4, "disagree": 0}, "on_each_pair's_order": {"agree": 6, "disagree": 0}}, "PBEsol against r2SCAN": {"on_each_member's_sign": {"agree": 4, "disagree": 0}, "on_each_pair's_order": {"agree": 6, "disagree": 0}, "mean_difference": 0.37, "mean_absolute_difference_as_percent_of_the_mean_size": 9.0, "mean_absolute_difference_in_changes_between_members_as_percent_of_their_mean_size": 9.5}, "RPBE against r2SCAN": {"on_each_member's_sign": {"agree": 4, "disagree": 0}, "on_each_pair's_order": {"agree": 6, "disagree": 0}, "mean_difference": -0.922, "mean_absolute_difference_as_percent_of_the_mean_size": 22.4, "mean_absolute_difference_in_changes_between_members_as_percent_of_their_mean_size": 16.5}, "r2SCAN+rVV10 against r2SCAN": {"on_each_member's_sign": {"agree": 4, "disagree": 0}, "on_each_pair's_order": {"agree": 6, "disagree": 0}, "mean_difference": 0.825, "mean_absolute_difference_as_percent_of_the_mean_size": 20.1, "mean_absolute_difference_in_changes_between_members_as_percent_of_their_mean_size": 3.4}}}, {"quantity": "the peak of the rigid traction, in GPa", "methods_and_checks": ["The work of separation is the energy to part the crystal at a cut, per unit area, and so is the sum of the two new faces' energies. The rigid one moves the two sides apart with no atom relaxed, and the traction is its slope with the opening. r²SCAN relaxed a member in VASP 6.6.1 (a patched build), and any other functional is a single point on its structures, strained to its own lattice but for HSE06 and r²SCAN+rVV10. The main method missed its check against published measurements, most of them taken from abstracts or at second hand: Griffith's toughness was off by 64% (1.3 MPa√m) at the median of 12 measured planes of metallic crystals, and too low in 9, as plastic flow adds to the real one, and the order was right in 60% of the pairs whose measurements differ by over 30%. The plane of lowest toughness was one that is seen to cleave most readily in 36 of 47 crystals."], "members": [{"member": "(1 1 1)", "note": "r²SCAN gives the unstrained Pt moments of up to 0.41 μB, which lower it by 3 meV an atom. It isn't a ferromagnet, so that was taken as the functional's error, and its own atoms were given no moments.", "r2SCAN": 26.7, "PBEsol": 30.0, "RPBE": 23.0, "r2SCAN+rVV10": 29.2}, {"member": "(1 0 0)", "note": "r²SCAN gives the unstrained Pt moments of up to 0.41 μB, which lower it by 3 meV an atom. It isn't a ferromagnet, so that was taken as the functional's error, and its own atoms were given no moments.", "r2SCAN": 30.0, "PBEsol": 33.4, "RPBE": 25.8, "r2SCAN+rVV10": 32.5}, {"member": "(1 1 0)", "note": "r²SCAN gives the unstrained Pt moments of up to 0.41 μB, which lower it by 3 meV an atom. It isn't a ferromagnet, so that was taken as the functional's error, and its own atoms were given no moments.", "r2SCAN": 27.7, "PBEsol": 30.9, "RPBE": 23.7, "r2SCAN+rVV10": 30.2}, {"member": "(3 1 1)", "note": "r²SCAN gives the unstrained Pt moments of up to 0.41 μB, which lower it by 3 meV an atom. It isn't a ferromagnet, so that was taken as the functional's error, and its own atoms were given no moments.", "r2SCAN": 27.3, "PBEsol": 30.4, "RPBE": 23.4, "r2SCAN+rVV10": 29.8}], "agreement": {"margin": 0.3, "all methods": {"on_each_member's_sign": {"agree": 4, "disagree": 0}, "on_each_pair's_order": {"agree": 5, "disagree": 0, "too_close_to_tell": 1}}, "PBEsol against r2SCAN": {"on_each_member's_sign": {"agree": 4, "disagree": 0}, "on_each_pair's_order": {"agree": 6, "disagree": 0}, "mean_difference": 3.25, "mean_absolute_difference_as_percent_of_the_mean_size": 11.6, "mean_absolute_difference_in_changes_between_members_as_percent_of_their_mean_size": 9.7}, "RPBE against r2SCAN": {"on_each_member's_sign": {"agree": 4, "disagree": 0}, "on_each_pair's_order": {"agree": 5, "disagree": 0, "too_close_to_tell": 1}, "mean_difference": -3.95, "mean_absolute_difference_as_percent_of_the_mean_size": 14.1, "mean_absolute_difference_in_changes_between_members_as_percent_of_their_mean_size": 15.5}, "r2SCAN+rVV10 against r2SCAN": {"on_each_member's_sign": {"agree": 4, "disagree": 0}, "on_each_pair's_order": {"agree": 6, "disagree": 0}, "mean_difference": 2.5, "mean_absolute_difference_as_percent_of_the_mean_size": 9.0, "mean_absolute_difference_in_changes_between_members_as_percent_of_their_mean_size": 0.0}}}, {"quantity": "Griffith's toughness at its least, in MPa√m", "methods_and_checks": ["The work of separation is the energy to part the crystal at a cut, per unit area, and so is the sum of the two new faces' energies. The rigid one moves the two sides apart with no atom relaxed, and the traction is its slope with the opening. r²SCAN relaxed a member in VASP 6.6.1 (a patched build), and any other functional is a single point on its structures, strained to its own lattice but for HSE06 and r²SCAN+rVV10. The main method missed its check against published measurements, most of them taken from abstracts or at second hand: Griffith's toughness was off by 64% (1.3 MPa√m) at the median of 12 measured planes of metallic crystals, and too low in 9, as plastic flow adds to the real one, and the order was right in 60% of the pairs whose measurements differ by over 30%. The plane of lowest toughness was one that is seen to cleave most readily in 36 of 47 crystals."], "members": [{"member": "(1 1 1)", "note": "r²SCAN gives the unstrained Pt moments of up to 0.41 μB, which lower it by 3 meV an atom. It isn't a ferromagnet, so that was taken as the functional's error, and its own atoms were given no moments.", "r2SCAN": 0.74}, {"member": "(1 0 0)", "note": "r²SCAN gives the unstrained Pt moments of up to 0.41 μB, which lower it by 3 meV an atom. It isn't a ferromagnet, so that was taken as the functional's error, and its own atoms were given no moments.", "r2SCAN": 0.82}, {"member": "(1 1 0)", "note": "r²SCAN gives the unstrained Pt moments of up to 0.41 μB, which lower it by 3 meV an atom. It isn't a ferromagnet, so that was taken as the functional's error, and its own atoms were given no moments.", "r2SCAN": 0.78}, {"member": "(3 1 1)", "note": "r²SCAN gives the unstrained Pt moments of up to 0.41 μB, which lower it by 3 meV an atom. It isn't a ferromagnet, so that was taken as the functional's error, and its own atoms were given no moments.", "r2SCAN": 0.79}]}]}